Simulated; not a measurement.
{"material": "amorphous SiO₂/largely crystalline HfO₂ with an oxide layer of Sm, at 3.6×10¹⁴ cations/cm²", "family": "thinner and thicker dipole layers between amorphous silica and largely crystalline hafnia", "design": {"dopant": "Sm", "codopant": null, "share": 50, "cations": 4}, "added_cations_1e14_per_cm2": {"Sm": 3.63}, "method": "Learned potentials made this structure. NEP89 quenched the two films, and PET-MAD relaxed them, and then, with every mass set to 25 u, melted the middle of the stack at 5000 K, held it at 3200 K for 4.5 ps, cooled it to 1400 K in 9 ps and then to 100 K, and relaxed it. r²SCAN in our DFT code at 500 eV (PAW, Γ point, dipole correction) then relaxed it for up to 12 steps, towards 0.12 eV/Å. Atoms tagged 0 stayed where the potentials put them, and those tagged 2 moved as one body. The undoped stacks' and crystalline oxides' values were calculated beforehand in our DFT code, with the same PAW files. A threshold shift is the vacuum step of a blank, which is the same stack with a layer of HfO₂, less this stack's. The learned potential is poor for open 4f shells, so it melted Y in place of Sm, and only the DFT relaxation tells the two apart. There Sm is trivalent, with its 4f electrons held in the core, so their levels are left out of the gap. The blank's layer has as many cations as this one. What HSE06 adds to the blank is taken from a blank with eight. No cell was tested for whether bonds still join the silica to the hafnia.", "check_against_measurements": "At this dose the method failed its check. With La, Al and Y, mean shifts from the blank were 0.165 V off, where predicting no shift gives 0.166, though the three came out in the measured order. From the stack with no layer, which wasn't the check's zero, they were 0.05 V off. The measured values were interpolated or scaled from other doses, and the other elements and quantities are unchecked at this one. No measured shift was compared for Sm.", "limits": "There is no silicon channel, gate metal or fixed charge, and the layer was put at the interface by hand. The potentials have no explicit long-range electrostatics. PET-MAD's energies favour large dipoles more than r²SCAN's do, so it probably exaggerates differences between layers. The slab's free faces can set its gap. The melt's height is fixed by an assumed volume for each oxide, which the added thickness mostly repeats.", "note": "This is one small glass. Its step scatters from glass to glass by 0.6 to 1.2 V, depending on the layer, so only the mean of many is a prediction. A state's shares are as our DFT code divides it among the atoms, and another division would give other shares.", "caution": "Some of these results are doubtful; see the notes after them.", "zero_of_the_shifts": "The blank only adds HfO₂ to HfO₂, which should shift nothing, yet its vacuum step lies 0.21 ± 0.05 V from that of the stack with no layer, for an unknown cause. So the zero of these shifts is unsure by about that much, and those from the blank were mostly more negative than the measured ones.", "threshold_shift_of_all_cells_V": {"mean": -0.344, "standard_error": 0.074, "cells": 128, "mean_from_the_stack_with_no_layer": -0.13}, "r2SCAN": {"vacuum_step_hafnia_less_silica_eV": -2.326, "slab_gap_eV": 3.584, "highest_filled_state_shares": {"O": 0.95, "Si": 0.04, "Hf": 0.0, "Sm": 0.01}, "lowest_empty_state_shares": {"O": 0.39, "Si": 0.0, "Hf": 0.6, "Sm": 0.0}, "threshold_shift_V": 1.662, "largest_force_left_eV_per_angstrom": 0.093, "dopants": {"Sm": {"effective_coordination_number": 4.88, "oxygen_bond_angstrom": 2.304, "share_of_its_oxygens_on_Si": 0.75, "share_of_its_oxygens_on_Hf": 0.5}}, "Si_O_Si_bridges": 41, "oxygens_on_one_Si": 14, "O_O_bonds": 0}, "structure_from_the_learned_potentials": {"cell_angstrom": [10.5, 10.5, 28.0], "elements": "O Si Si O Si Si O O O O O O O O Si Si O Si O O Si O Si O O O O O O O O O Si Si Si Si O Si O O O O O O O O O Si Si Si O O Si O Si Si Si O O Si O Si O O O O O O O O Si O O O O Hf O Hf Hf O O Hf O O Hf O O O O O O O O O Hf O O O O Hf Hf O Hf Hf Hf O O Hf O Hf O O Hf Hf Hf O Hf O Hf Hf O Hf O O O O O O O O O O O O Hf O O Hf O O Hf Hf O O O Sm Sm Sm O O O O O Sm", "tags": "0011110101001001111010101000011110000011100111111000010001011110000010012121122121112112222211121212122112222122222112121111111221211112222112121111111111", "positions_angstrom": [[3.792, 8.636, 7.718], [7.759, 6.128, 5.985], [10.073, 2.486, 9.665], [5.999, 9.359, 12.277], [0.611, 8.125, 9.138], [0.428, 4.469, 13.942], [2.529, 9.743, 5.789], [4.31, 5.216, 9.987], [0.84, 8.974, 7.592], [9.654, 7.35, 9.019], [9.82, 1.981, 8.121], [0.315, 0.647, 6.101], [0.73, 3.233, 14.969], [5.934, 2.507, 5.695], [5.158, 8.145, 8.46], [5.849, 0.472, 11.992], [6.796, 5.051, 14.417], [3.122, 1.398, 9.095], [4.21, 0.805, 12.397], [5.305, 6.587, 8.077], [0.261, 0.011, 11.373], [7.894, 6.068, 7.596], [5.104, 5.136, 11.516], [7.062, 10.428, 5.649], [6.404, 3.105, 9.54], [6.581, 5.103, 5.537], [7.075, 1.338, 7.847], [5.059, 8.904, 5.412], [7.426, 7.683, 5.576], [5.231, 8.348, 10.024], [3.524, 8.743, 11.978], [6.159, 0.672, 10.407], [7.537, 3.875, 10.356], [0.003, 4.905, 6.124], [1.467, 10.311, 6.874], [2.9, 5.617, 5.918], [6.392, 8.9, 7.717], [5.436, 4.038, 6.002], [4.085, 4.233, 12.324], [5.225, 6.688, 12.035], [8.658, 2.689, 10.71], [0.161, 3.307, 5.971], [8.515, 2.015, 5.798], [6.648, 4.583, 11.524], [0.347, 9.236, 10.372], [0.35, 1.309, 10.409], [2.838, 2.809, 9.777], [6.32, 3.76, 15.189], [6.062, 1.593, 9.066], [7.073, 1.446, 6.229], [10.377, 5.223, 7.723], [4.625, 1.343, 8.426], [3.629, 8.592, 6.082], [8.432, 5.047, 9.754], [6.535, 8.962, 6.078], [9.963, 1.967, 6.501], [4.356, 5.309, 8.342], [1.651, 0.117, 12.317], [9.2, 5.596, 5.403], [3.09, 10.275, 11.682], [3.132, 0.112, 10.131], [5.026, 8.229, 11.61], [1.64, 6.988, 9.652], [1.372, 5.433, 5.45], [4.016, 4.548, 5.331], [2.956, 5.472, 7.544], [5.168, 4.098, 7.618], [2.117, 0.875, 7.948], [9.586, 0.293, 12.426], [3.246, 7.139, 5.511], [9.157, 5.873, 8.576], [6.701, 1.463, 12.872], [4.315, 7.443, 22.669], [0.894, 3.843, 18.957], [0.818, 10.257, 22.624], [6.234, 10.356, 18.532], [4.322, 9.407, 18.941], [0.817, 3.637, 21.134], [4.318, 8.889, 21.147], [1.517, 4.269, 12.766], [6.069, 5.052, 20.652], [2.563, 5.326, 18.518], [2.89, 6.586, 16.843], [7.839, 6.352, 18.726], [4.316, 3.636, 21.136], [8.132, 0.879, 18.209], [4.307, 6.572, 18.964], [6.069, 10.302, 20.662], [0.816, 5.002, 22.609], [7.814, 10.256, 22.623], [7.819, 5.003, 22.609], [2.567, 5.051, 20.653], [7.703, 3.813, 18.974], [9.372, 4.296, 13.421], [2.387, 10.324, 18.467], [7.814, 2.199, 22.665], [2.776, 1.896, 15.708], [7.814, 7.443, 22.667], [5.766, 1.544, 17.58], [6.066, 6.298, 22.239], [7.715, 7.697, 17.083], [4.315, 2.197, 22.667], [0.817, 8.89, 21.149], [1.143, 2.632, 16.953], [7.74, 2.592, 17.348], [2.567, 2.522, 20.852], [9.567, 7.776, 20.857], [7.817, 8.89, 21.148], [9.565, 10.302, 20.667], [6.022, 5.346, 18.559], [6.066, 7.776, 20.856], [2.566, 10.303, 20.664], [9.566, 6.297, 22.239], [9.565, 1.055, 22.248], [2.566, 6.298, 22.239], [9.622, 3.315, 17.222], [9.558, 5.039, 18.467], [0.817, 2.199, 22.664], [9.654, 10.021, 18.496], [6.066, 1.051, 22.246], [8.89, 5.83, 16.599], [8.582, 5.919, 14.674], [4.364, 3.964, 18.87], [0.546, 0.779, 17.685], [2.584, 4.079, 16.967], [2.912, 1.691, 18.206], [0.283, 3.875, 9.862], [9.566, 2.524, 20.853], [4.321, 10.255, 22.621], [6.079, 9.11, 17.007], [4.318, 5.002, 22.609], [7.968, 7.687, 15.049], [9.591, 8.668, 17.047], [0.865, 9.099, 19.094], [4.322, 7.88, 17.42], [9.567, 5.051, 20.651], [6.065, 2.523, 20.853], [7.815, 3.638, 21.134], [2.567, 7.777, 20.857], [5.904, 6.63, 16.967], [4.165, 2.724, 17.007], [2.566, 1.053, 22.247], [7.8, 9.029, 18.988], [0.817, 7.443, 22.668], [0.669, 6.273, 18.226], [2.011, 4.783, 10.518], [3.098, 2.726, 13.637], [8.664, 2.093, 13.071], [6.15, 4.009, 16.86], [2.647, 9.109, 16.905], [7.556, 2.663, 15.267], [4.852, 3.149, 14.946], [0.297, 5.98, 14.654], [0.941, 7.456, 16.462]]}, "structure_after_r2SCAN": {"cell_angstrom": [10.5, 10.5, 28.0], "elements": "O Si Si O Si Si O O O O O O O O Si Si O Si O O Si O Si O O O O O O O O O Si Si Si Si O Si O O O O O O O O O Si Si Si O O Si O Si Si Si O O Si O Si O O O O O O O O Si O O O O Hf O Hf Hf O O Hf O O Hf O O O O O O O O O Hf O O O O Hf Hf O Hf Hf Hf O O Hf O Hf O O Hf Hf Hf O Hf O Hf Hf O Hf O O O O O O O O O O O O Hf O O Hf O O Hf Hf O O O Sm Sm Sm O O O O O Sm", "tags": "0011110101001001111010101000011110000011100111111000010001011110000010012121122121112112222211121212122112222122222112121111111221211112222112121111111111", "positions_angstrom": [[3.792, 8.636, 7.718], [7.759, 6.128, 5.985], [10.038, 2.432, 9.666], [6.032, 9.257, 12.253], [0.655, 8.102, 9.084], [0.437, 4.316, 13.761], [2.529, 9.743, 5.789], [4.36, 5.174, 9.973], [0.84, 8.974, 7.592], [9.685, 7.33, 9.042], [9.82, 1.981, 8.121], [0.315, 0.647, 6.101], [0.741, 3.034, 14.736], [5.934, 2.507, 5.695], [5.158, 8.145, 8.46], [5.888, 0.355, 11.913], [6.781, 4.823, 14.207], [3.136, 1.325, 9.106], [4.26, 0.68, 12.277], [5.305, 6.587, 8.077], [0.295, -0.105, 11.367], [7.894, 6.068, 7.596], [5.131, 5.08, 11.502], [7.062, 10.428, 5.649], [6.362, 3.075, 9.562], [6.581, 5.103, 5.537], [7.075, 1.338, 7.847], [5.059, 8.904, 5.412], [7.426, 7.683, 5.576], [5.197, 8.312, 10.027], [3.52, 8.648, 11.995], [6.21, 0.57, 10.338], [7.532, 3.845, 10.327], [0.003, 4.905, 6.124], [1.467, 10.311, 6.874], [2.9, 5.617, 5.918], [6.392, 8.9, 7.717], [5.436, 4.038, 6.002], [4.127, 4.176, 12.303], [5.227, 6.623, 12.046], [8.613, 2.621, 10.638], [0.161, 3.307, 5.971], [8.515, 2.015, 5.798], [6.683, 4.574, 11.496], [0.453, 9.178, 10.34], [0.241, 1.257, 10.496], [2.836, 2.673, 9.893], [6.337, 3.514, 14.964], [6.064, 1.566, 9.06], [7.073, 1.446, 6.229], [10.377, 5.223, 7.723], [4.625, 1.343, 8.426], [3.629, 8.592, 6.082], [8.437, 5.016, 9.734], [6.535, 8.962, 6.078], [9.963, 1.967, 6.501], [4.356, 5.309, 8.342], [1.714, 0.103, 12.271], [9.2, 5.596, 5.403], [3.119, 10.167, 11.609], [3.142, -0.031, 10.055], [5.03, 8.148, 11.606], [1.702, 6.984, 9.566], [1.372, 5.433, 5.45], [4.016, 4.548, 5.331], [2.956, 5.472, 7.544], [5.168, 4.098, 7.618], [2.117, 0.875, 7.948], [9.646, -0.049, 12.467], [3.246, 7.139, 5.511], [9.157, 5.873, 8.576], [6.72, 1.35, 12.795], [4.389, 7.173, 22.382], [0.968, 3.582, 18.677], [0.892, 9.987, 22.337], [6.308, 10.092, 18.253], [4.398, 9.132, 18.673], [0.891, 3.367, 20.847], [4.392, 8.619, 20.86], [1.542, 4.184, 12.617], [6.143, 4.782, 20.366], [2.615, 5.091, 18.228], [2.976, 6.337, 16.582], [7.912, 6.101, 18.474], [4.39, 3.366, 20.849], [8.198, 0.594, 17.892], [4.375, 6.322, 18.696], [6.143, 10.032, 20.376], [0.89, 4.732, 22.322], [7.889, 9.986, 22.337], [7.893, 4.733, 22.322], [2.641, 4.781, 20.366], [7.76, 3.559, 18.713], [9.406, 4.146, 13.192], [2.466, 10.068, 18.184], [7.888, 1.929, 22.378], [2.775, 1.617, 15.523], [7.888, 7.173, 22.381], [5.826, 1.295, 17.361], [6.14, 6.028, 21.952], [7.77, 7.454, 16.817], [4.389, 1.927, 22.38], [0.891, 8.62, 20.862], [1.198, 2.381, 16.73], [7.786, 2.337, 17.113], [2.642, 2.252, 20.565], [9.641, 7.506, 20.571], [7.891, 8.62, 20.861], [9.64, 10.032, 20.381], [6.085, 5.098, 18.292], [6.14, 7.506, 20.569], [2.64, 10.033, 20.378], [9.64, 6.027, 21.952], [9.639, 0.785, 21.961], [2.64, 6.028, 21.952], [9.669, 3.043, 16.982], [9.61, 4.8, 18.163], [0.891, 1.929, 22.377], [9.726, 9.764, 18.223], [6.14, 0.781, 21.959], [8.847, 5.537, 16.311], [8.552, 5.724, 14.394], [4.426, 3.709, 18.611], [0.621, 0.506, 17.415], [2.658, 3.832, 16.701], [2.966, 1.442, 17.998], [0.253, 3.81, 9.851], [9.64, 2.254, 20.567], [4.395, 9.985, 22.334], [6.154, 8.866, 16.729], [4.392, 4.732, 22.323], [8.003, 7.502, 14.794], [9.621, 8.439, 16.778], [0.947, 8.82, 18.794], [4.408, 7.626, 17.141], [9.641, 4.781, 20.365], [6.139, 2.253, 20.566], [7.889, 3.368, 20.848], [2.641, 7.507, 20.57], [5.976, 6.375, 16.705], [4.214, 2.456, 16.78], [2.64, 0.783, 21.96], [7.869, 8.767, 18.722], [0.891, 7.173, 22.381], [0.715, 6.001, 17.894], [2.014, 4.8, 10.456], [3.039, 2.516, 13.41], [8.765, 1.886, 12.989], [6.188, 3.761, 16.627], [2.79, 8.909, 16.6], [7.608, 2.456, 15.063], [4.897, 2.843, 14.75], [0.295, 5.813, 14.442], [1.036, 7.328, 16.103]]}, "notes_on_the_results": {"known_limit": "Where our DFT code holds a lanthanide's 4f shell in the core, it uses pslibrary's PAW files with an added f projector. That projector was set by agreement with VASP, so a repeat in VASP isn't wholly independent. "}, "run_times": ["melt and quench of 2 cells with the learned potential PET-MAD, 64 runs (154 atoms): 2,962 to 6,970 s each on 4 vCPUs (AMD EPYC).", "r²SCAN relaxation in our DFT code, 128 runs (154 atoms): 125 to 928 s each on 16 vCPUs (AMD EPYC, Intel Xeon).", "HSE06 single point in our DFT code, 4 runs (154 atoms): 391 to 704 s each on 16 vCPUs (AMD EPYC, Intel Xeon)."]}